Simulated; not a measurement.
{"material": "amorphous Al₅₈Si₂₅P₁₇ oxide", "family": "silicate glasses and oxynitrides", "design": {"base": "Al", "second": "P", "second_percent": 17, "third": "Si", "third_percent": 25, "fourth": null, "fourth_percent": 0, "nitrogen": 0}, "nominal_atomic_percent": {"Al": 20.75, "O": 64.22, "P": 6.08, "Si": 8.94}, "method": "One cell of this glass, which learned potentials quenched from the melt and DFT then relaxed. One cell's values scatter about the glass's. Springs kept the hot anions from pairing. So fast a quench leaves more disorder than a real glass has, and the composition may really crystallise or unmix. VASP then calculated the cells in r²SCAN+rVV10 at one k-point, without spin. A cell counts as relaxed if no force is over 0.15 eV/Å. A learned potential proposes how the ions follow a strain or a field, and directions in which it slides are pinned. That can leave one cell's modulus a fifth too high. The moduli are Voigt's averages, an upper bound. Neighbours are counted within 1.32 times the cation's usual distance to its three nearest anions, and their means are over the cations. The mean bond length averages each kind of bond's median. The formation energy is from the elements' crystals and molecules, whose runs had their own cutoff and k-meshes, with no correction. The electrons' responses are plain r²SCAN's. The spectrum is of independent electrons on a finer mesh, with the empty bands raised by HSE06's shift. Tauc's line is fitted where α is 30,000 to 200,000 per cm, and no gap is given where it ends well below the cells' lowest transitions. The index is at 633 nm, from ε∞ in a finite field, with that spectrum's dispersion.", "check_against_measurements": {"summary": "Against measurements on dense films and bulk glasses of oxides and oxynitrides, this method's mean error, and its root-mean-square error in a change, were: density 1% low and 5% (45 cases); Young's modulus 18% low and 21% (29 cases); index 1% high and 3% (34 cases); dielectric constant κ 3% low and 37% (76 cases); Tauc gap 13% low and 23% (31 cases, and 1 with no value). Over amorphous materials of all sorts, they were 1% high and 2% for 50 bond lengths, and 1% high and 13% for 53 coordination numbers. No formation energy or thermal conductivity was compared.", "properties": {"density": {"bar": "met", "least_change_taken_as_resolved": "12%"}, "Young's modulus": {"bar": "missed, with an error in a change of 21% (23% among films), against a bar of 11% and 64% for predicting no change", "least_change_taken_as_resolved": "26%"}, "refractive index": {"bar": "missed, with an error in a change of 4.1% among films, against a bar of 3.5% and 19% for predicting no change", "least_change_taken_as_resolved": "7%"}, "dielectric constant κ": {"bar": "missed, with an error in a change of 37% (45% among films), against a bar of 15% and 90% for predicting no change", "least_change_taken_as_resolved": "45%"}, "Tauc gap": {"bar": "missed, with an error in a change of 23%, against a bar of 9% and 39% for predicting no change", "least_change_taken_as_resolved": "26%"}, "mean bond length": {"bar": "missed, with an error in a change of 2.7% among films, against a bar of 2% and 22% for predicting no change", "least_change_taken_as_resolved": "4%"}, "mean coordination number": {"bar": "missed, with an error in a change of 13% (15% among films), against a bar of 10% and 69% for predicting no change", "least_change_taken_as_resolved": "17%"}}}, "atoms_in_the_cell": {"Al": 20, "O": 63, "P": 6, "Si": 9}, "density_g_per_cm3": 2.686, "youngs_modulus_gpa": 94.666, "mean_coordination": 4.343, "mean_bond_length_angstrom": 1.713, "formation_energy_ev_per_atom": -2.97, "static_dielectric_constant": 6.957, "refractive_index": 1.56, "tauc_gap_ev": 6.41, "bulk_modulus_gpa": 63.209, "shear_modulus_gpa": 37.854, "electronic_dielectric_constant": 2.404, "hse06_gap_between_levels_at_gamma_ev": 6.147, "failures": [], "structure_from_the_learned_potential": {"cubic_cell_side_angstrom": 10.72, "positions_angstrom": {"Al": [[8.732, 7.776, 2.059], [5.28, 5.344, 9.91], [3.777, 9.648, 8.413], [9.35, 10.644, 2.845], [2.166, 3.55, 2.366], [6.998, 2.933, 9.01], [7.489, 6.029, 10.674], [6.363, 2.692, 5.813], [9.543, 3.074, 0.639], [7.283, 10.123, 4.981], [7.487, 5.333, 7.53], [4.9, 4.852, 1.755], [8.934, 9.251, 10.408], [1.83, 3.098, 9.849], [9.774, 1.731, 9.026], [3.23, 2.209, 4.783], [1.893, 5.181, 4.934], [9.762, 9.367, 5.845], [3.808, 1.595, 7.411], [0.683, 10.34, 9.574]], "O": [[5.822, 8.87, 1.277], [0.626, 6.93, 7.771], [4.612, 2.36, 6.009], [0.411, 10.602, 2.889], [6.954, 1.273, 8.327], [4.854, 0.918, 0.887], [2.016, 4.809, 9.208], [4.954, 5.586, 3.271], [3.099, 10.687, 7.01], [6.399, 10.032, 3.397], [4.109, 1.288, 3.577], [8.423, 10.029, 6.798], [6.331, 4.997, 0.807], [8.479, 3.395, 2.158], [6.365, 8.794, 5.664], [1.243, 0.021, 0.5], [1.731, 1.861, 2.201], [6.354, 2.195, 2.348], [5.407, 2.94, 9.848], [0.587, 10.025, 6.096], [2.682, 5.034, 6.481], [8.924, 9.683, 4.317], [8.569, 7.282, 0.383], [1.917, 4.134, 0.699], [4.489, 9.117, 9.893], [3.896, 5.591, 0.413], [0.145, 2.729, 9.996], [9.226, 5.602, 7.368], [2.591, 3.706, 4.118], [9.947, 4.848, 0.845], [4.069, 3.299, 1.968], [4.712, 8.178, 3.361], [2.653, 6.56, 4.141], [2.928, 1.951, 10.432], [2.921, 2.947, 8.093], [4.666, 8.424, 7.416], [6.691, 6.845, 7.173], [2.243, 7.067, 9.879], [7.171, 3.316, 4.359], [4.88, 6.792, 5.561], [6.916, 3.692, 7.151], [7.209, 4.955, 9.245], [9.264, 1.779, 7.346], [9.922, 6.643, 2.672], [4.493, 5.177, 8.387], [10.091, 1.48, 1.447], [6.056, 7.01, 10.084], [0.71, 4.66, 2.914], [7.046, 1.025, 5.791], [0.919, 0.849, 8.246], [9.691, 7.652, 6.055], [1.969, 9.238, 8.732], [8.358, 1.27, 3.459], [4.461, 0.706, 8.817], [7.271, 9.311, 9.859], [1.168, 6.398, 1.152], [1.912, 1.669, 5.798], [8.459, 2.675, 9.992], [10.597, 8.572, 9.759], [7.197, 7.683, 2.95], [9.005, 9.464, 1.545], [0.29, 5.596, 5.627], [9.653, 0.076, 9.707]], "P": [[10.32, 6.424, 6.681], [7.644, 2.573, 3.093], [6.045, 8.693, 2.761], [5.655, 7.75, 6.499], [0.049, 5.62, 1.902], [0.763, 0.805, 1.715]], "Si": [[4.224, 6.749, 4.063], [5.908, 8.629, 10.349], [1.499, 0.424, 6.75], [4.454, 1.628, 10.19], [4.774, 1.813, 2.234], [1.15, 7.842, 9.042], [2.254, 5.658, 0.025], [3.09, 4.581, 7.915], [7.981, 0.823, 7.2]]}}, "structure_relaxed_by_dft": {"cubic_cell_side_angstrom": 10.708, "positions_angstrom": {"Al": [[8.725, 7.776, 2.065], [5.28, 5.335, 9.897], [3.767, 9.636, 8.404], [9.335, 10.648, 2.833], [2.165, 3.537, 2.366], [6.997, 2.933, 9.0], [7.481, 6.029, 10.662], [6.362, 2.685, 5.807], [9.534, 3.07, 0.641], [7.267, 10.114, 4.964], [7.468, 5.33, 7.522], [4.905, 4.841, 1.759], [8.916, 9.244, 10.397], [1.837, 3.093, 9.844], [9.777, 1.727, 9.016], [3.236, 2.204, 4.777], [1.881, 5.166, 4.917], [9.747, 9.352, 5.822], [3.808, 1.592, 7.403], [0.679, 10.323, 9.562]], "O": [[5.811, 8.859, 1.276], [0.613, 6.914, 7.754], [4.611, 2.352, 6.002], [0.408, 10.58, 2.884], [6.942, 1.269, 8.323], [4.87, 0.908, 0.88], [2.015, 4.801, 9.2], [4.943, 5.566, 3.283], [3.09, 10.678, 7.007], [6.375, 10.026, 3.389], [4.113, 1.282, 3.572], [8.422, 10.008, 6.794], [6.333, 5.002, 0.815], [8.48, 3.394, 2.16], [6.357, 8.789, 5.657], [1.239, 0.016, 0.499], [1.73, 1.851, 2.197], [6.354, 2.207, 2.338], [5.406, 2.947, 9.84], [0.581, 10.01, 6.088], [2.668, 5.025, 6.467], [8.905, 9.673, 4.298], [8.563, 7.28, 0.384], [1.924, 4.126, 0.703], [4.467, 9.115, 9.893], [3.901, 5.584, 0.418], [0.154, 2.717, 9.999], [9.202, 5.606, 7.355], [2.597, 3.697, 4.111], [9.954, 4.84, 0.851], [4.068, 3.29, 1.954], [4.703, 8.162, 3.351], [2.633, 6.553, 4.133], [2.932, 1.94, 10.426], [2.923, 2.942, 8.089], [4.673, 8.427, 7.417], [6.674, 6.837, 7.161], [2.238, 7.057, 9.86], [7.165, 3.308, 4.355], [4.855, 6.802, 5.564], [6.908, 3.686, 7.149], [7.193, 4.954, 9.237], [9.252, 1.777, 7.34], [9.922, 6.644, 2.664], [4.486, 5.177, 8.378], [10.078, 1.475, 1.457], [6.047, 7.006, 10.072], [0.722, 4.661, 2.922], [7.037, 1.018, 5.786], [0.911, 0.849, 8.237], [9.693, 7.638, 6.024], [1.959, 9.226, 8.714], [8.342, 1.269, 3.458], [4.463, 0.704, 8.804], [7.258, 9.306, 9.842], [1.179, 6.391, 1.157], [1.91, 1.67, 5.782], [8.454, 2.674, 9.979], [10.574, 8.558, 9.741], [7.185, 7.678, 2.947], [8.985, 9.463, 1.54], [0.284, 5.566, 5.624], [9.64, 0.078, 9.703]], "P": [[10.302, 6.41, 6.661], [7.64, 2.574, 3.089], [6.032, 8.685, 2.756], [5.648, 7.749, 6.491], [0.059, 5.616, 1.906], [0.763, 0.795, 1.715]], "Si": [[4.208, 6.741, 4.061], [5.892, 8.626, 10.336], [1.491, 0.427, 6.737], [4.46, 1.626, 10.176], [4.777, 1.807, 2.225], [1.141, 7.828, 9.023], [2.258, 5.653, 0.026], [3.085, 4.578, 7.902], [7.972, 0.811, 7.197]]}}, "run_times": ["melt and quench on the learned potential PET-MAD-S 1.6 (with VASP's single points, to correct its pressure), 6 runs (98 to 103 atoms): 2,869 to 6,097 s each on 4 vCPUs (AMD EPYC, Intel Xeon).", "r²SCAN+rVV10 relaxation in VASP, 6 runs (98 to 103 atoms): 229 to 403 s each on 16 vCPUs (AMD EPYC, Intel Xeon).", "r²SCAN response to a field in VASP, 4 runs (98 to 103 atoms): 937 to 1,856 s each on 16 vCPUs (AMD EPYC).", "r²SCAN+rVV10 force constants in VASP, 4 runs (98 to 103 atoms): 522 to 948 s each on 16 vCPUs (AMD EPYC, Intel Xeon).", "r²SCAN+rVV10 elastic constants in VASP, 6 runs (98 to 103 atoms): 770 to 1,216 s each on 16 vCPUs (AMD EPYC, Intel Xeon).", "HSE06 levels in VASP, 4 runs (98 to 103 atoms): 90 to 181 s each on 16 vCPUs (AMD EPYC, Intel Xeon).", "r²SCAN optical spectrum in VASP, 4 runs (98 to 103 atoms): 374 to 911 s each on 16 vCPUs (AMD EPYC, Intel Xeon)."]}